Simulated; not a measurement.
{"formula": "MnC10O2N8H8", "space_group": "P-1", "property": "orbital make-up of the electronic states", "method": {"name": "r²SCAN+rVV10, with Löwdin's projections of the states", "program": "our DFT code", "known_error": "In our tests on 61 crystals, our DFT code and VASP agreed within 0.05 eV on a centre and 1 point on a share nine times in ten, but another choice of orbitals often changes a share by 10 to 60% of itself, and typically moves a centre by 0.1 eV, or by 0.3 for an early metal's d and 0.7 for a metal's p."}, "notes": ["Our DFT code projects the states on free atoms' orbitals, made orthogonal by Löwdin's method, and our own script averages over energy, so counts and shares are approximate.", "A shell's centre is the mean energy of the middle 80% of its filled states, over all its element's atoms, and its marks are the means around their 10% and 90% points. Its count includes its share of the bonds, so a formally empty shell has one too.", "What a shell has below the lowest energy that is counted, as in the 2s bands of N, O and F, is left out, so its count can be short.", "Energies are from the valence-band top, and states are counted down to −12 eV. A shell may have gaps between its marks, so its centre is a mean and needn't be a level. Weight in a distant band can pull a mark far out, and the centre too.", "The shares of the highest filled and the lowest empty state are means over any states that are degenerate with them. Those within 0.3 eV can differ, since a flatter band nearby can outweigh that state.", "The rest of the states lies in shells that aren't named, such as most elements' outer s, or in no orbital, as between the atoms. Most metals' empty p shells aren't projected on, so their neighbours' counts and shares take in part of that weight.", "The remaining notes are on the crystal's structure and ground state.", "Without a U, the gap in r²SCAN+rVV10 of a compound with moments on an open d shell can be several times too narrow.", "r²SCAN+rVV10 can choose the wrong magnetic order, or give one to a crystal that really has none."], "values": {"filled_shells": {"Mn 3d": {"electrons_per_atom": 5.1, "centre_eV": -1.81, "lower_mark_eV": -5.3, "upper_mark_eV": -0.1}, "C 2p": {"electrons_per_atom": 2.4, "centre_eV": -5.85, "lower_mark_eV": -9.4, "upper_mark_eV": -2.9}, "O 2p": {"electrons_per_atom": 4.6, "centre_eV": -4.19, "lower_mark_eV": -9.0, "upper_mark_eV": -1.7}, "N 2p": {"electrons_per_atom": 3.2, "centre_eV": -4.89, "lower_mark_eV": -8.2, "upper_mark_eV": -1.7}, "H 1s": {"electrons_per_atom": 0.6, "centre_eV": -6.22, "lower_mark_eV": -9.3, "upper_mark_eV": -4.4}}, "shares_within_0.3_eV_of_the_valence_band_top_percent": {"Mn 3d": 58, "N 2p": 14, "O 2p": 10, "C 2p": 8, "the rest": 9}, "shares_within_0.3_eV_of_the_conduction_band_bottom_percent": {"N 2p": 40, "C 2p": 31, "O 2p": 19, "Mn 3d": 4, "H 1s": 2, "the rest": 4}, "shares_of_the_highest_filled_state_percent": {"Mn 3d": 49, "O 2p": 21, "C 2p": 13, "N 2p": 12, "the rest": 5}, "shares_of_the_lowest_empty_state_percent": {"N 2p": 41, "C 2p": 34, "O 2p": 17, "Mn 3d": 3, "H 1s": 2, "the rest": 4}}, "structure": {"cell": {"a": 6.227, "b": 7.045, "c": 7.578, "alpha": 70.08, "beta": 81.09, "gamma": 89.63}, "sites": [["Mn", "1a", 0, 0, 0], ["C", "2i", 0.136, 0.488, 0.3414], ["C", "2i", 0.1798, 0.3936, 0.522], ["C", "2i", 0.2569, 0.8792, 0.6408], ["C", "2i", 0.2786, 0.4841, 0.1678], ["C", "2i", 0.289, 0.915, 0.3266], ["O", "2i", 0.0968, 0.3122, 0.846], ["N", "2i", 0.0483, 0.4049, 0.6781], ["N", "2i", 0.1979, 0.9095, 0.7824], ["N", "2i", 0.2563, 0.977, 0.1695], ["N", "2i", 0.3382, 0.8319, 0.4947], ["H", "2i", 0.1881, 0.4283, 0.0813], ["H", "2i", 0.4136, 0.3879, 0.2064], ["H", "2i", 0.3234, 0.3082, 0.5487], ["H", "2i", 0.342, 0.6373, 0.081]], "relaxed_in": "r²SCAN+rVV10", "starting_structure": "a measured one from the Crystallography Open Database"}, "ground_state": {"method": "r²SCAN+rVV10", "program": "our DFT code", "energy_above_hull_meV_per_atom": 371, "magnetic_order": "antiferromagnetic"}, "notes_on_the_results": {"notes": ["The remaining notes are on the crystal's structure and ground state.", "Its volume ends 7% smaller than in the measured structure from which it began. The calculation leaves out thermal and zero-point expansion."]}, "run_times": {"this_property": ["Our DFT code, r²SCAN+rVV10 single point with density of states (58 atoms, 48 k-points, 288-point k-mesh for the density of states, spin-polarised): 4.8 min on 16 vCPUs (AMD EPYC)."]}}